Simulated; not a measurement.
{"formula": "ZrNiAl2", "space_group": "Cmcm", "property": "plasma frequency and Fermi velocity", "method": {"name": "r²SCAN", "program": "The DFT code and BoltzTraP2 26.3.1", "known_error": "In our tests on 28 metals, its plasma frequencies missed the measured ones by 13% in the median and were mostly too high, most of all in the magnets Fe and FeSn, at 1.7 and 2.6 times the measured."}, "notes": ["BoltzTraP2 interpolated the bands from 701 irreducible k-points. The sums over the Fermi surface are at 300 K, without spin–orbit coupling. The plasma frequency is Drude's, unscreened. All electrons are taken to have one mean free path λ, which isn't calculated. Correlations that make electrons heavier are left out."], "structure": {"cell": {"a": 4.047, "b": 9.565, "c": 6.463}, "sites": [["Zr", "4c", 0, 0.0672, 0.25], ["Ni", "4c", 0, 0.792, 0.25], ["Al", "8f", 0, 0.3576, 0.0498]], "relaxed_in": "r²SCAN", "starting_structure": "a calculated one from the Open Quantum Materials Database"}, "values": {"plasma_frequency_eV": 3.42, "rms_fermi_velocity_1e5_m_per_s": 4.42, "resistivity_times_mean_free_path_1e-16_ohm_m2": 19.6, "lowest_plasma_frequency_eV": 3.19, "highest_plasma_frequency_eV": 3.8, "resistivity_times_mean_free_path_along_best_axis_1e-16_ohm_m2": 16.3, "resistivity_times_mean_free_path_along_worst_axis_1e-16_ohm_m2": 22.4}, "ground_state": {"method": "r²SCAN", "program": "dft", "energy_above_hull_meV_per_atom": 5, "magnetic_order": "none"}, "notes_on_the_results": {"notes": ["The plasma frequency is 3.80 eV along b, 3.24 along a and 3.19 along c, with a root mean square of 3.42. On their own k-mesh, these sums have 0.36 states per eV and atom at the Fermi level.", "The resistivity times λ is 16.3 × 10⁻¹⁶ Ω m² along b, 21.2 along c and 22.4 along a, with a harmonic mean of 19.6."]}, "run_times": {"this_property": ["r²SCAN single point with band energies (8 atoms, 400 k-points, bands at 108 k-points): 18 s on 4 vCPUs (AMD EPYC).", "r²SCAN single point with band energies, 4 runs (8 atoms, 400 k-points): from 8 s (bands at 320 k-points) to 14 s (bands at 701 k-points) on 16 vCPUs (AMD EPYC), summing to 43 s.", "BoltzTraP2, band interpolation and Boltzmann transport, 3 runs (8 atoms, 5 bands): from 4 s (108 irreducible k-points) to 6 s (701 irreducible k-points) on 4 vCPUs (AMD EPYC), summing to 16 s.", "Together these used 14 vCPU-minutes."]}}